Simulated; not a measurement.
{"formula": "Ta6NiRh", "space_group": "Pm-3", "property": "optical response and colour of a metal", "method": {"name": "r²SCAN", "program": "dft", "known_error": "In our tests on 21 metals, its reflectance near 633 nm missed the measured one by 4 percentage points in the median, but by 19 to 28 in copper, TiN and AuAl₂, and in an earlier test by 38 in VN."}, "notes": ["The spectrum is that of independent particles, without local fields or spin–orbit coupling. The free electrons' damping isn't calculated, but taken as 0.1 eV. The transitions between bands are smeared by 0.1 eV, and their lifetimes, which would smooth peaks and dips, are left out.", "A reflectance is a flat surface's at normal incidence, and the colour is that of its mirror reflection in daylight. They and ε are means over polarisations. The film is free-standing and has that mean ε, and the sunlight is AM1.5G. The sphere is far smaller than the wavelength, and a value for a range is a mean over photon energy. The dip is the lowest clear local minimum from 390 to 750 nm, and its place is only rough.", "The lowest plasmon is taken as the first energy at which ε₁ rises through zero with an ε₂ under 2, or under 5 if that zero is sharp. The strongest peak of energy loss can lie far higher. Over 8 eV ε₁ often grazes zero, so the plasmon can be many eV wide, and another zero could have counted. Its energy hasn't been tested against measurement."], "structure": {"cell": {"a": 5.102}, "sites": [["Ta", "6f", 0.2495, 0, 0.5], ["Ni", "1a", 0, 0, 0], ["Rh", "1b", 0.5, 0.5, 0.5]], "relaxed_in": "r²SCAN", "starting_structure": "a guess, made by putting other elements into a structure that a learned potential had relaxed, and scaling its cell"}, "values": {"unscreened_plasma_energy_of_free_electrons_eV": 2.91, "lowest_plasmon_eV": 21.3, "interband_onset_eV": null, "reflectance_percent": {"450 nm": 68, "550 nm": 64, "633 nm": 66, "650 nm": 66}, "permittivity_at_633_nm": {"ε1": -5.0, "ε2": 39}, "dip_in_reflectance": {"wavelength_nm": 560, "reflectance_percent": 64}, "interband_ε2": {"0.5 eV": 102, "0.75 eV": 64, "1 eV": 64, "1.25 eV": 51, "1.5 eV": 53, "2 eV": 37, "3 eV": 17, "5 eV": 9.3}, "plasmonic_quality_−ε1/ε2_at_633_nm": 0.13, "colour_CIELAB": {"L*": 84, "a*": 1, "b*": -2, "C*": 2}, "sunlight_absorbed_by_an_opaque_piece_percent": 33, "daylight_through_a_10_nm_film_percent": 11, "absorption_of_a_small_sphere_in_water_um2_per_um3": {"400 to 700 nm": 9.1, "700 to 1350 nm": 2.8}, "mean_interband_ε2_from_800_to_2500_nm": 63}, "ground_state": {"method": "r²SCAN", "program": "dft", "energy_above_hull_meV_per_atom": 59, "magnetic_order": "none"}, "notes_on_the_results": {"notes": ["The mean ε₁ first rises through zero at 0.35 eV, but with an ε₂ of 136 that is too damped to count as a plasmon. The lowest zero that is sharp, or has little loss, is the plasmon at 21.30 eV.", "Up to 8 eV, the mean ε₂ of the transitions between bands has a local peak of 11 at 5.7 eV. It is already over 1 at 0.3 eV, the lowest energy that is looked at, so no onset is given. A clear window, in which it stays under 1 just above the plasmon, is looked for only where the plasmon lies under 5 eV.", "Between 0.5 and 5 eV, a small sphere of it in water absorbs with its most prominent peak at 4.35 eV, where its cross-section for each volume is 57 μm² per μm³ and ε is −1.7 + 7.8i. The sphere's plasmon needs ε₁ near −3.5 and a small ε₂."]}, "run_times": {"this_property": ["r²SCAN single point with independent-particle optics (8 atoms, 432 k-points, 138 bands, k·p interpolation between the k-points): 61 s on 4 vCPUs (AMD EPYC)."]}}